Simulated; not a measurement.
{"formula": "Y3IrSn2", "space_group": "Pnma", "property": "orbital make-up of the electronic states", "method": {"name": "r²SCAN, with Löwdin's projections of the states", "program": "our DFT code", "known_error": "In our tests on 61 crystals, our DFT code and VASP agreed within 0.05 eV on a centre and 1 point on a share nine times in ten, but another choice of orbitals often changes a share by 10 to 60% of itself, and typically moves a centre by 0.1 eV, or by 0.3 for an early metal's d and 0.7 for a metal's p."}, "notes": ["Our DFT code projects the states on free atoms' orbitals, made orthogonal by Löwdin's method, and our own script averages over energy, so counts and shares are approximate.", "A shell's centre is the mean energy of the middle 80% of its filled states, over all its element's atoms, and its marks are the means around their 10% and 90% points. Its count includes its share of the bonds, so a formally empty shell has one too.", "Energies are from the Fermi level, and states are counted down to −12 eV, or −17 for Y 4d, Sn 5s and Sn 5p. A shell may have gaps between its marks, so its centre is a mean and needn't be a level. Weight in a distant band can pull a mark far out, and the centre too.", "Densities of states are of both spins, and are converged to about 5%, except beside narrow peaks and in dips. Those at the Fermi level are averaged over about 0.1 eV, so beside a steep edge they take in its tail.", "The rest of the states lies in shells that aren't named, such as most elements' outer s, or in no orbital, as between the atoms. Most metals' empty p shells aren't projected on, so their neighbours' counts and shares take in part of that weight.", "The d shell of Y is wide enough to take in part of the neighbours' states, so its weight in the filled states and at the Fermi level can be too high.", "These states are calculated without spin–orbit coupling, which would split Ir 5d and Sn 5p."], "caution": "The crystal's structure or ground state is in some doubt; see the notes after the results.", "structure": {"cell": {"a": 12.303, "b": 4.379, "c": 11.67}, "sites": [["Y", "4c", 0.0545, 0.25, 0.1315], ["Y", "4c", 0.2408, 0.25, 0.7929], ["Y", "4c", 0.3812, 0.25, 0.0458], ["Ir", "4c", 0.126, 0.25, 0.3708], ["Sn", "4c", 0.0024, 0.25, 0.6921], ["Sn", "4c", 0.3121, 0.25, 0.4997]], "relaxed_in": "r²SCAN", "starting_structure": "a calculated one from the Alexandria database"}, "values": {"filled_shells": {"Y 4d": {"electrons_per_atom": 2.0, "centre_eV": -2.09, "lower_mark_eV": -5.8, "upper_mark_eV": -0.4}, "Ir 5d": {"electrons_per_atom": 8.1, "centre_eV": -2.67, "lower_mark_eV": -3.7, "upper_mark_eV": -1.1}, "Sn 5s": {"electrons_per_atom": 1.4, "centre_eV": -7.65, "lower_mark_eV": -8.5, "upper_mark_eV": -4.8}, "Sn 5p": {"electrons_per_atom": 3.2, "centre_eV": -2.24, "lower_mark_eV": -4.2, "upper_mark_eV": -0.6}}, "states_at_the_fermi_level_per_eV_per_atom": 0.43, "mean_states_per_eV_per_atom_in_ranges_from_the_fermi_level": {"−1.5 to 0 eV": 0.75, "−0.3 to 0 eV": 0.4, "0 to 0.3 eV": 0.54, "0 to 1.5 eV": 0.61}, "shares_at_the_fermi_level_percent": {"Y 4d": 59, "Sn 5p": 18, "Ir 5d": 10, "Sn 5s": 1, "the rest": 11}, "states_at_the_fermi_level_per_eV_per_atom_of_its_element": {"Y 4d": 0.51, "Ir 5d": 0.26, "Sn 5s": 0.011, "Sn 5p": 0.24}}, "ground_state": {"method": "r²SCAN", "program": "our DFT code", "energy_above_hull_meV_per_atom": 2, "magnetic_order": "ferromagnetic", "kind_of_order_is_decided_in_this_method": false}, "notes_on_the_results": {"notes": ["Within 1.5 eV of the Fermi level the density of states, per eV and atom and averaged over about 0.1 eV, is highest (0.95) at −1.40 eV. Within 1.5 eV of the Fermi level it is lowest (0.38) at −0.10 eV.", "The remaining notes are on the crystal's structure and ground state.", "DFT often gives a metal weak moments that the real one lacks, so this one's may not be real."]}, "run_times": {"this_property": ["Our DFT code, r²SCAN single point with density of states (24 atoms, 72 k-points, 540-point k-mesh for the density of states, spin-polarised): 4.3 min on 16 vCPUs (AMD EPYC)."]}}